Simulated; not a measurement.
{"material": "amorphous SiO₂/largely crystalline HfO₂ with an oxide layer of 50% Ga and 50% Sn, at 3.6×10¹⁴ cations/cm²", "family": "thinner and thicker dipole layers between amorphous silica and largely crystalline hafnia", "design": {"dopant": "Sn", "codopant": "Ga", "share": 50, "cations": 4}, "added_cations_1e14_per_cm2": {"Ga": 1.81, "Sn": 1.81}, "method": "Learned potentials made this structure. NEP89 quenched the two films, and PET-MAD relaxed them, and then, with every mass set to 25 u, melted the middle of the stack at 5000 K, held it at 3200 K for 4.5 ps, cooled it to 1400 K in 9 ps and then to 100 K, and relaxed it. r²SCAN at 500 eV (PAW, Γ point, dipole correction) then relaxed it for up to 12 steps, towards 0.12 eV/Å. Atoms tagged 0 stayed where the potentials put them, and those tagged 2 moved as one body. The undoped stacks' and crystalline oxides' values were calculated beforehand in the DFT code, with the same PAW files. A threshold shift is the vacuum step of a blank, which is the same stack with a layer of HfO₂, less this stack's. The blank's layer has as many cations as this one. What HSE06 adds to the blank is taken from a blank with eight. No cell was tested for whether bonds still join the silica to the hafnia.", "check_against_measurements": "At this dose the method failed its check. With La, Al and Y, mean shifts from the blank were 0.165 V off, where predicting no shift gives 0.166, though the three came out in the measured order. From the stack with no layer, which wasn't the check's zero, they were 0.05 V off. The measured values were interpolated or scaled from other doses, and the other elements and quantities are unchecked at this one. No measured shift was compared for Ga. No measured shift was compared for Sn.", "limits": "There is no silicon channel, gate metal or fixed charge, and the layer was put at the interface by hand. The potentials have no explicit long-range electrostatics. PET-MAD's energies favour large dipoles more than r²SCAN's do, so it probably exaggerates differences between layers. The slab's free faces can set its gap. The melt's height is fixed by an assumed volume for each oxide, which the added thickness mostly repeats.", "note": "This is one small glass. Its step scatters from glass to glass by 0.6 to 1.2 V, depending on the layer, so only the mean of many is a prediction. A state's shares are as the DFT code divides it among the atoms, and another division would give other shares.", "zero_of_the_shifts": "The blank only adds HfO₂ to HfO₂, which should shift nothing, yet its vacuum step lies 0.21 ± 0.05 V from that of the stack with no layer, for an unknown cause. So the zero of these shifts is unsure by about that much, and those from the blank were mostly more negative than the measured ones.", "threshold_shift_of_all_cells_V": {"mean": 0.028, "standard_error": 0.079, "cells": 119, "mean_from_the_stack_with_no_layer": 0.277}, "r2SCAN": {"vacuum_step_hafnia_less_silica_eV": -1.46, "slab_gap_eV": 3.365, "highest_filled_state_shares": {"Si": 0.0, "O": 0.94, "Hf": 0.04, "Ga": 0.01, "Sn": 0.0}, "lowest_empty_state_shares": {"Si": 0.04, "O": 0.55, "Hf": 0.03, "Ga": 0.06, "Sn": 0.31}, "threshold_shift_V": -0.252, "largest_force_left_eV_per_angstrom": 0.08, "dopants": {"Ga": {"effective_coordination_number": 3.72, "oxygen_bond_angstrom": 1.877, "share_of_its_oxygens_on_Si": 0.29, "share_of_its_oxygens_on_Hf": 0.71}, "Sn": {"effective_coordination_number": 4.37, "oxygen_bond_angstrom": 1.982, "share_of_its_oxygens_on_Si": 0.44, "share_of_its_oxygens_on_Hf": 0.44}}, "Si_O_Si_bridges": 42, "oxygens_on_one_Si": 12, "O_O_bonds": 0}, "structure_from_the_learned_potentials": {"cell_angstrom": [10.5, 10.5, 28.0], "elements": "Si O Si O O O O Si Si Si O Si Si O O O O O Si O O O Si Si O O Si O O Si Si O Si O O O O O Si O O Si O O O O O Si Si O O O O Si Si O O O O O O Si Si O O O O Si O Si O O O Hf Hf O Hf Hf O Hf Hf O O O O O O O O O Hf Hf Hf O O O O O O O Hf Hf Hf Hf O O O O Hf O O O Hf O O Hf O O O O O Hf O O O O O Hf O O O O Hf O Hf Hf Hf Hf O O O O O Hf Ga O O O O O O Sn Sn O Ga", "tags": "11111001000011011001110101010110000100111000010100101100000111001011101122211121121121111122211112121112121211111212221211212212111211111211122111111111111", "positions_angstrom": [[6.663, 6.816, 9.829], [8.252, 9.116, 14.958], [1.878, 4.264, 10.565], [3.097, 9.961, 14.097], [7.056, 0.333, 9.578], [4.228, 0.771, 6.015], [3.615, 0.023, 8.369], [10.367, 6.367, 10.164], [8.544, 1.323, 6.131], [1.654, 8.799, 6.635], [7.317, 7.693, 6.112], [6.32, 3.353, 6.167], [8.093, 5.486, 11.97], [7.524, 3.206, 9.881], [10.498, 6.438, 8.556], [6.696, 5.885, 11.194], [9.063, 5.576, 10.656], [3.289, 8.769, 6.466], [4.272, 9.977, 6.984], [7.587, 8.109, 10.333], [9.039, 6.57, 16.286], [8.456, 6.35, 13.28], [1.027, 1.058, 5.846], [6.051, 3.074, 9.196], [3.034, 5.487, 8.032], [5.219, 2.014, 10.123], [7.544, 6.204, 6.754], [10.26, 7.853, 10.744], [8.376, 9.32, 7.995], [6.12, 0.823, 10.805], [8.187, 2.683, 11.29], [3.107, 3.1, 7.141], [0.102, 6.146, 6.976], [7.594, 2.522, 5.582], [7.888, 10.376, 5.715], [9.696, 2.174, 10.946], [9.104, 5.886, 6.448], [1.35, 9.315, 8.177], [2.53, 0.742, 14.888], [9.49, 10.168, 10.074], [1.061, 5.605, 10.923], [2.081, 4.222, 7.676], [1.308, 1.248, 7.452], [0.946, 4.78, 6.669], [2.177, 1.953, 5.068], [1.566, 3.012, 11.542], [8.712, 1.345, 7.775], [8.983, 8.828, 10.912], [7.343, 9.203, 6.715], [6.665, 4.953, 6.174], [7.182, 1.51, 11.847], [1.139, 9.95, 5.588], [5.183, 10.188, 11.486], [4.142, 5.519, 9.295], [8.544, 0.18, 8.899], [5.803, 9.532, 7.107], [6.145, 2.661, 7.645], [0.892, 7.412, 6.326], [7.179, 6.339, 8.333], [8.137, 3.9, 12.368], [1.436, 3.739, 9.083], [0.73, 1.613, 11.205], [2.012, 0.276, 8.563], [4.918, 3.121, 5.33], [3.394, 4.838, 10.582], [10.025, 1.533, 5.486], [1.568, 0.88, 9.992], [5.159, 8.065, 15.527], [5.338, 4.489, 9.044], [3.613, 2.255, 5.841], [4.99, 6.917, 9.584], [8.894, 9.295, 12.433], [2.046, 9.603, 21.083], [9.052, 7.932, 22.214], [0.313, 5.495, 20.605], [3.927, 6.362, 18.549], [9.003, 2.582, 20.066], [8.747, 2.538, 15.692], [9.062, 4.505, 21.111], [7.304, 5.208, 16.88], [5.7, 7.82, 18.46], [7.303, 6.686, 22.341], [1.585, 5.643, 14.718], [7.346, 1.209, 19.861], [5.55, 1.539, 21.788], [5.952, 6.893, 16.429], [5.412, 4.446, 17.274], [0.424, 8.747, 18.997], [3.672, 7.334, 15.474], [5.436, 9.288, 16.605], [3.793, 0.204, 21.62], [7.294, 0.203, 21.632], [5.55, 7.94, 22.207], [4.093, 8.981, 18.843], [3.794, 3.614, 19.585], [0.7, 0.554, 12.413], [1.772, 6.708, 17.091], [3.805, 9.126, 22.924], [9.577, 9.238, 17.079], [9.053, 1.535, 21.804], [10.072, 10.215, 13.788], [0.439, 0.128, 17.778], [3.748, 0.379, 17.908], [3.813, 5.498, 20.604], [5.278, 1.842, 17.966], [2.052, 1.539, 21.786], [10.411, 5.995, 18.633], [2.041, 7.033, 20.407], [3.577, 5.527, 16.676], [3.855, 1.06, 19.841], [9.178, 1.192, 17.164], [7.41, 8.882, 18.318], [2.083, 2.598, 19.968], [5.563, 4.512, 21.1], [2.041, 1.508, 18.171], [0.292, 0.201, 21.631], [5.543, 7.032, 20.401], [3.802, 6.684, 22.344], [2.048, 4.187, 16.906], [0.298, 9.121, 22.932], [2.456, 2.036, 13.904], [7.742, 10.095, 16.599], [7.292, 9.124, 22.932], [3.727, 1.209, 15.967], [2.062, 4.509, 21.102], [0.303, 6.681, 22.35], [7.316, 3.669, 19.489], [7.318, 5.496, 20.603], [0.308, 3.509, 19.6], [1.028, 0.441, 15.468], [7.082, 3.78, 15.441], [5.552, 9.604, 21.072], [5.379, 2.695, 16.148], [0.338, 8.189, 14.303], [0.241, 5.206, 16.762], [9.238, 7.73, 18.407], [5.612, 2.579, 19.958], [2.049, 7.935, 22.212], [2.199, 9.607, 17.35], [8.969, 4.129, 17.244], [0.042, 0.938, 19.713], [9.056, 7.028, 20.406], [9.046, 9.599, 21.086], [2.254, 7.961, 18.538], [9.08, 7.486, 14.569], [2.968, 7.638, 12.614], [0.029, 3.604, 15.326], [5.627, 8.409, 14.034], [6.894, 1.306, 15.888], [7.327, 6.298, 18.645], [3.99, 4.045, 15.209], [1.994, 3.68, 14.799], [4.257, 9.08, 12.777], [9.095, 1.324, 14.225], [2.015, 7.366, 14.155]]}, "structure_after_r2SCAN": {"cell_angstrom": [10.5, 10.5, 28.0], "elements": "Si O Si O O O O Si Si Si O Si Si O O O O O Si O O O Si Si O O Si O O Si Si O Si O O O O O Si O O Si O O O O O Si Si O O O O Si Si O O O O O O Si Si O O O O Si O Si O O O Hf Hf O Hf Hf O Hf Hf O O O O O O O O O Hf Hf Hf O O O O O O O Hf Hf Hf Hf O O O O Hf O O O Hf O O Hf O O O O O Hf O O O O O Hf O O O O Hf O Hf Hf Hf Hf O O O O O Hf Ga O O O O O O Sn Sn O Ga", "tags": "11111001000011011001110101010110000100111000010100101100000111001011101122211121121121111122211112121112121211111212221211212212111211111211122111111111111", "positions_angstrom": [[6.648, 6.82, 9.814], [8.189, 9.213, 14.837], [1.876, 4.293, 10.545], [3.057, 9.934, 13.892], [7.046, 0.357, 9.534], [4.228, 0.771, 6.015], [3.615, 0.023, 8.369], [10.372, 6.375, 10.156], [8.544, 1.323, 6.131], [1.654, 8.799, 6.635], [7.317, 7.693, 6.112], [6.32, 3.353, 6.167], [8.083, 5.471, 11.927], [7.523, 3.238, 9.865], [10.498, 6.438, 8.556], [6.688, 5.865, 11.157], [9.076, 5.567, 10.637], [3.289, 8.769, 6.466], [4.272, 9.977, 6.984], [7.57, 8.108, 10.32], [9.066, 6.685, 16.08], [8.42, 6.347, 13.231], [1.027, 1.058, 5.846], [6.054, 3.117, 9.179], [3.034, 5.487, 8.032], [5.206, 2.07, 10.093], [7.544, 6.204, 6.754], [10.257, 7.86, 10.72], [8.376, 9.32, 7.995], [6.098, 0.861, 10.74], [8.18, 2.683, 11.262], [3.107, 3.1, 7.141], [0.102, 6.146, 6.976], [7.594, 2.522, 5.582], [7.888, 10.376, 5.715], [9.685, 2.185, 10.886], [9.104, 5.886, 6.448], [1.35, 9.315, 8.177], [2.552, 0.757, 14.657], [9.473, 10.173, 10.084], [1.082, 5.641, 10.912], [2.081, 4.222, 7.676], [1.308, 1.248, 7.452], [0.946, 4.78, 6.669], [2.177, 1.953, 5.068], [1.516, 3.067, 11.536], [8.712, 1.345, 7.775], [8.97, 8.814, 10.889], [7.343, 9.203, 6.715], [6.665, 4.953, 6.174], [7.158, 1.519, 11.802], [1.139, 9.95, 5.588], [5.12, 10.236, 11.345], [4.143, 5.538, 9.282], [8.544, 0.18, 8.899], [5.803, 9.532, 7.107], [6.145, 2.661, 7.645], [0.892, 7.412, 6.326], [7.179, 6.339, 8.333], [8.148, 3.894, 12.344], [1.427, 3.75, 9.078], [0.721, 1.652, 11.157], [2.012, 0.276, 8.563], [4.918, 3.121, 5.33], [3.403, 4.832, 10.559], [10.025, 1.533, 5.486], [1.585, 0.934, 9.965], [5.194, 8.137, 15.282], [5.35, 4.532, 9.009], [3.613, 2.255, 5.841], [4.977, 6.943, 9.583], [8.889, 9.231, 12.422], [2.073, 9.586, 20.782], [9.079, 7.914, 21.912], [0.34, 5.478, 20.304], [3.938, 6.37, 18.251], [9.034, 2.568, 19.76], [8.74, 2.606, 15.44], [9.088, 4.488, 20.809], [7.309, 5.284, 16.556], [5.715, 7.827, 18.198], [7.33, 6.67, 22.04], [1.594, 5.67, 14.443], [7.369, 1.179, 19.55], [5.577, 1.522, 21.486], [6.039, 6.988, 16.142], [5.414, 4.51, 16.962], [0.463, 8.747, 18.71], [3.718, 7.381, 15.242], [5.423, 9.362, 16.371], [3.82, 0.187, 21.319], [7.321, 0.186, 21.331], [5.576, 7.923, 21.906], [4.11, 8.985, 18.588], [3.822, 3.616, 19.285], [0.71, 0.542, 12.312], [1.784, 6.744, 16.779], [3.832, 9.109, 22.622], [9.563, 9.329, 16.871], [9.08, 1.518, 21.502], [10.084, 10.28, 13.7], [0.482, 0.162, 17.512], [3.795, 0.379, 17.624], [3.84, 5.481, 20.302], [5.297, 1.879, 17.676], [2.079, 1.522, 21.484], [10.462, 6.008, 18.345], [2.068, 7.016, 20.105], [3.572, 5.547, 16.377], [3.89, 1.061, 19.551], [9.219, 1.29, 16.933], [7.413, 8.894, 18.114], [2.112, 2.592, 19.678], [5.59, 4.495, 20.799], [2.086, 1.532, 17.881], [0.319, 0.184, 21.329], [5.57, 7.015, 20.1], [3.829, 6.668, 22.043], [2.048, 4.209, 16.622], [0.325, 9.104, 22.631], [2.492, 2.037, 13.669], [7.731, 10.194, 16.465], [7.319, 9.107, 22.631], [3.762, 1.22, 15.698], [2.089, 4.492, 20.801], [0.33, 6.664, 22.049], [7.345, 3.651, 19.188], [7.345, 5.479, 20.302], [0.332, 3.503, 19.299], [1.043, 0.498, 15.26], [7.074, 3.838, 15.152], [5.578, 9.587, 20.77], [5.387, 2.755, 15.86], [0.34, 8.245, 14.174], [0.257, 5.255, 16.455], [9.26, 7.749, 18.126], [5.634, 2.574, 19.666], [2.076, 7.918, 21.911], [2.236, 9.629, 17.071], [8.976, 4.214, 16.918], [0.086, 0.939, 19.43], [9.082, 7.011, 20.104], [9.073, 9.582, 20.785], [2.278, 7.972, 18.247], [9.045, 7.623, 14.363], [2.924, 7.637, 12.397], [0.04, 3.648, 15.027], [5.635, 8.469, 13.781], [6.929, 1.384, 15.658], [7.334, 6.289, 18.361], [3.977, 4.074, 14.907], [1.991, 3.7, 14.511], [4.211, 9.062, 12.558], [9.119, 1.418, 13.959], [1.993, 7.415, 13.964]]}, "run_times": ["melt and quench of 2 cells with the learned potential PET-MAD, 64 runs (155 atoms): 1,915 to 4,981 s each on 4 vCPUs (AMD EPYC, Intel Xeon).", "r²SCAN relaxation, 128 runs (155 atoms): 108 to 999 s each on 16 vCPUs (AMD EPYC, Intel Xeon).", "HSE06 single point, 4 runs (155 atoms): 549 to 798 s each on 16 vCPUs (AMD EPYC, Intel Xeon)."]}